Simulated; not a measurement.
{"formula": "Ta2VIr", "space_group": "Fm-3m", "property": "orbital make-up of the electronic states", "method": {"name": "r²SCAN, with Löwdin's projections of the states", "program": "our DFT code", "known_error": "In our tests on 61 crystals, our DFT code and VASP agreed within 0.05 eV on a centre and 1 point on a share nine times in ten, but another choice of orbitals often changes a share by 10 to 60% of itself, and typically moves a centre by 0.1 eV, or by 0.3 for an early metal's d and 0.7 for a metal's p."}, "notes": ["Our DFT code projects the states on free atoms' orbitals, made orthogonal by Löwdin's method, and our own script averages over energy, so counts and shares are approximate.", "A shell's centre is the mean energy of the middle 80% of its filled states, over all its element's atoms, and its marks are the means around their 10% and 90% points. Its count includes its share of the bonds, so a formally empty shell has one too.", "Energies are from the Fermi level, and states are counted down to −12 eV, or −17 for Ta 5d and V 3d. A shell may have gaps between its marks, so its centre is a mean and needn't be a level. Weight in a distant band can pull a mark far out, and the centre too.", "Densities of states are of both spins, and are converged to about 5%, except beside narrow peaks and in dips. Those at the Fermi level are averaged over about 0.1 eV, so beside a steep edge they take in its tail.", "The rest of the states lies in shells that aren't named, such as most elements' outer s, or in no orbital, as between the atoms. Most metals' empty p shells aren't projected on, so their neighbours' counts and shares take in part of that weight.", "These states are calculated without spin–orbit coupling, which would split Ir 5d and Ta 5d."], "values": {"filled_shells": {"Ta 5d": {"electrons_per_atom": 4.0, "centre_eV": -3.01, "lower_mark_eV": -5.5, "upper_mark_eV": -1.0}, "V 3d": {"electrons_per_atom": 4.1, "centre_eV": -1.4, "lower_mark_eV": -4.2, "upper_mark_eV": -0.4}, "Ir 5d": {"electrons_per_atom": 7.7, "centre_eV": -4.5, "lower_mark_eV": -5.6, "upper_mark_eV": -2.4}}, "states_at_the_fermi_level_per_eV_per_atom": 0.28, "mean_states_per_eV_per_atom_in_ranges_from_the_fermi_level": {"−1.5 to 0 eV": 0.96, "−0.3 to 0 eV": 0.42, "0 to 0.3 eV": 0.58, "0 to 1.5 eV": 0.97}, "shares_at_the_fermi_level_percent": {"Ta 5d": 33, "V 3d": 28, "Ir 5d": 16, "the rest": 24}, "states_at_the_fermi_level_per_eV_per_atom_of_its_element": {"Ta 5d": 0.18, "V 3d": 0.31, "Ir 5d": 0.18}}, "structure": {"cell": {"a": 6.307}, "sites": [["Ta", "8c", 0.25, 0.25, 0.25], ["V", "4a", 0, 0, 0], ["Ir", "4b", 0.5, 0.5, 0.5]], "relaxed_in": "r²SCAN", "starting_structure": "a calculated one from the Materials Project"}, "ground_state": {"method": "r²SCAN", "program": "our DFT code", "energy_above_hull_meV_per_atom": 114, "magnetic_order": "none"}, "notes_on_the_results": {"notes": ["Within 1.5 eV of the Fermi level the density of states, per eV and atom and averaged over about 0.1 eV, is highest (1.45) at −1.30 eV. It stays above half of that from −1.88 to −0.53 eV, which reaches beyond those 1.5 eV. Within 1.5 eV of the Fermi level it is lowest (0.24) at −0.05 eV.", "The remaining notes are on the crystal's structure and ground state.", "Spin–orbit coupling takes the ground state's density of states at the Fermi level from 0.28 to 0.17 per eV per atom."]}, "run_times": {"this_property": ["Our DFT code, r²SCAN single point with density of states (4 atoms, 10×10×10 k-mesh, 18×18×18 k-mesh for the density of states): 12 s on 4 vCPUs (AMD EPYC)."]}}